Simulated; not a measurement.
{"formula": "AgIn5Sn", "space_group": "C2/c", "property": "orbital make-up of the electronic states", "method": {"name": "r²SCAN, with Löwdin's projections of the states", "program": "our DFT code", "known_error": "In our tests on 61 crystals, our DFT code and VASP agreed within 0.05 eV on a centre and 1 point on a share nine times in ten, but another choice of orbitals often changes a share by 10 to 60% of itself, and typically moves a centre by 0.1 eV, or by 0.3 for an early metal's d and 0.7 for a metal's p."}, "notes": ["Our DFT code projects the states on free atoms' orbitals, made orthogonal by Löwdin's method, and our own script averages over energy, so counts and shares are approximate.", "A shell's centre is the mean energy of the middle 80% of its filled states, over all its element's atoms, and its marks are the means around their 10% and 90% points. Its count includes its share of the bonds, so a formally empty shell has one too.", "Energies are from the Fermi level, and states are counted down to −12 eV, or −17 for In 5s, In 5p, Sn 5s and Sn 5p. A shell may have gaps between its marks, so its centre is a mean and needn't be a level. Weight in a distant band can pull a mark far out, and the centre too.", "Densities of states are of both spins, and are converged to about 5%, except beside narrow peaks and in dips. Those at the Fermi level are averaged over about 0.1 eV, so beside a steep edge they take in its tail.", "The rest of the states lies in shells that aren't named, such as most elements' outer s, or in no orbital, as between the atoms. Most metals' empty p shells aren't projected on, so their neighbours' counts and shares take in part of that weight.", "These states are calculated without spin–orbit coupling, which would split In 5p and Sn 5p.", "The remaining notes are on the crystal's structure and ground state.", "r²SCAN puts grey tin, the reference for Sn, about 0.1 eV per atom too far below white tin, the metal (against the real difference in Mehl et al., arXiv:2010.07168). So a metal's formation energy can be about 0.1 eV too high for each Sn atom, as our fit to measured intermetallics also finds, with a wide scatter. That changes its energy above the hull only where elemental Sn is a competing phase."], "values": {"filled_shells": {"Ag 4d": {"electrons_per_atom": 9.8, "centre_eV": -5.25, "lower_mark_eV": -6.1, "upper_mark_eV": -4.3}, "In 5s": {"electrons_per_atom": 1.3, "centre_eV": -4.83, "lower_mark_eV": -8.3, "upper_mark_eV": -1.1}, "In 5p": {"electrons_per_atom": 1.8, "centre_eV": -3.51, "lower_mark_eV": -7.9, "upper_mark_eV": -0.5}, "Sn 5s": {"electrons_per_atom": 1.5, "centre_eV": -6.69, "lower_mark_eV": -9.9, "upper_mark_eV": -1.6}, "Sn 5p": {"electrons_per_atom": 2.4, "centre_eV": -3.28, "lower_mark_eV": -7.6, "upper_mark_eV": -0.7}}, "states_at_the_fermi_level_per_eV_per_atom": 0.4, "mean_states_per_eV_per_atom_in_ranges_from_the_fermi_level": {"−1.5 to 0 eV": 0.42, "−0.3 to 0 eV": 0.44, "0 to 0.3 eV": 0.44, "0 to 1.5 eV": 0.45}, "shares_at_the_fermi_level_percent": {"In 5p": 56, "In 5s": 21, "Sn 5p": 13, "Sn 5s": 3, "Ag 4d": 2, "the rest": 6}, "states_at_the_fermi_level_per_eV_per_atom_of_its_element": {"Ag 4d": 0.052, "In 5s": 0.12, "In 5p": 0.31, "Sn 5s": 0.096, "Sn 5p": 0.36}}, "structure": {"cell": {"a": 11.327, "b": 10.484, "c": 6.074, "beta": 97.31}, "sites": [["Ag", "4a", 0, 0, 0], ["In", "4e", 0, 0.2378, 0.25], ["In", "8f", 0.1439, 0.2042, 0.836], ["In", "8f", 0.2523, 0.0795, 0.444], ["Sn", "4e", 0, 0.5286, 0.25]], "relaxed_in": "r²SCAN", "starting_structure": "a calculated one from the Alexandria database"}, "ground_state": {"method": "r²SCAN", "program": "our DFT code", "energy_above_hull_meV_per_atom": 84, "magnetic_order": "none"}, "notes_on_the_results": {"notes": ["Within 1.5 eV of the Fermi level the density of states, per eV and atom and averaged over about 0.1 eV, is highest (0.48) at +1.45 eV. Within 1.5 eV of the Fermi level it is lowest (0.38) at −0.80 eV."]}, "run_times": {"this_property": ["Our DFT code, r²SCAN single point with density of states (14 atoms, 150 k-points, 891-point k-mesh for the density of states): 58 s on 16 vCPUs (AMD EPYC)."]}}